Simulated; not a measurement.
{"formula": "GaP", "space_group": "F-43m", "property": "the volume at which its energy is least, and the bulk modulus", "method": {"name": "AFQMC on the volume, starting from the crystal as relaxed in r²SCAN", "program": "Our DFT code; VASP 6.6.1", "by_quantity": ["bulk modulus: AFQMC, under hydrostatic pressure; in a supercell of 8 atoms, carried to the infinite crystal by the RPA", "volume: AFQMC; in a supercell of 8 atoms, carried to the infinite crystal by the RPA"], "in_general": "Auxiliary-field quantum Monte Carlo (AFQMC), without a constraint, in a supercell of up to 168 electrons, carried to the infinite crystal by Hartree–Fock and the random-phase approximation (RPA). It takes three volumes, without vibrations. For twelve simple crystals its volumes lay 0.9% above the measurements in Goldzak et al. (2022) on average, and r²SCAN's 1.2%. Its bulk moduli missed by 2% (at most 8%), and r²SCAN's by 3%. Our DFT code does the random walk, with harder atomic datasets than a ground state's, at their own cutoff. VASP gives Hartree–Fock and the RPA. Our own scripts choose the supercells, extrapolate in the basis and the k-mesh, and add the parts.", "caveats": ["Our DFT code calculated the energy by auxiliary-field quantum Monte Carlo (AFQMC) at 18.32, 20.25 and 22.38 Å³ per atom, in a supercell of 8 atoms at one k-point, with a basis made from PBEsol's orbitals. VASP carried it to the infinite crystal by the random-phase approximation (RPA) on Hartree–Fock orbitals.", "The errors are judged from the walk's noise, and from our tests on other crystals against measurements and in larger supercells."]}, "notes": ["Our DFT code calculated the energy by auxiliary-field quantum Monte Carlo (AFQMC) at 18.32, 20.25 and 22.38 Å³ per atom, in a supercell of 8 atoms at one k-point, with a basis made from PBEsol's orbitals. VASP carried it to the infinite crystal by the random-phase approximation (RPA) on Hartree–Fock orbitals.", "The errors are judged from the walk's noise, and from our tests on other crystals against measurements and in larger supercells. The curve's shape is r²SCAN's: the volume takes only its slope from AFQMC, and the bulk modulus its curvature too."], "values": {"volume_by_AFQMC_in_Å³_per_atom": 20.11, "correction_by_AFQMC_to_the_volume_in_%": -0.7, "bulk_modulus_by_AFQMC_in_GPa": 95}, "structure": {"cell": {"a": 5.451}, "sites": [["Ga", "4a", 0, 0, 0], ["P", "4c", 0.25, 0.25, 0.25]], "relaxed_in": "r²SCAN", "starting_structure": "a measured one from the Crystallography Open Database"}, "notes_on_the_results": {"notes": ["Volume by AFQMC: 20.11 ± 0.21 Å³ per atom, with the atoms at rest, which is 0.7% smaller than r²SCAN's 20.25. That makes a = 5.438 ± 0.019 Å. The difference is no more than the error, so it doesn't settle which volume is the larger.", "Bulk modulus by AFQMC: 95 ± 7 GPa, at that volume. On the same path r²SCAN gives 87 GPa, at its own volume.", "From the smallest volume to the largest, AFQMC's energy changes by 7 meV per atom, and r²SCAN's by −9. Of AFQMC's, Hartree–Fock gives −146, the RPA's correlation 174 and the walk −21.", "Found in the same way, and set against r²SCAN's, the volume with Hartree–Fock alone is over 5% larger, and with the RPA on Hartree–Fock orbitals it is about 2% smaller."], "on_the_method": {"uncertainty_of_the_calculation": {"bulk modulus": "7.0 GPa", "volume": "0.21 Å³ per atom"}}}, "run_times": {"this_calculation": ["Our DFT code, PBEsol ground state (2 atoms, 80 k-points): 2 s on 4 vCPUs (Intel Xeon).", "Our DFT code, r²SCAN relaxation in a fixed cell, 3 runs (2 atoms, 1,024 k-points, 1 step): 2 to 3 s each on 4 vCPUs (Intel Xeon), summing to 7 s.", "Our DFT code, free-projection AFQMC energy with its PBEsol orbitals, 3 runs (8 atoms, 1 k-point, 72 correlated electrons, 234 orbitals): from 33 min (statistical error of 0.8 meV per atom) to 35 min (statistical error of 1.2 meV per atom) on 32 vCPUs (Intel Xeon), summing to 1.7 h."]}}